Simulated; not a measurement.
{"formula": "Fr2PuCl6", "space_group": "P-3m1", "property": "Bader charges", "method": {"name": "r²SCAN+U (U = 1 eV on Pu), with Bader's analysis of the density", "program": "our DFT code", "known_error": "In our tests on over 100 crystals, our DFT code's and VASP's mean charges of an element differed by 0.01 e in the median, and by about 0.3 e at most, in perchlorates, where our DFT code's match a calculation with all the electrons."}, "notes": ["A Bader charge is not an oxidation state: in a salt it's usually smaller, and in an alloy it also counts how the atoms share the space.", "Our own script averages the atoms' charges, and gives any maximum of the density on a bond between two like atoms of a non-metal or metalloid to those atoms.", "The values leave out spin–orbit coupling.", "The remaining notes are on the crystal's structure and ground state.", "Nearly all the compounds of Fr from which the hull is built are copies of like elements' compounds, so a missing competing phase is likelier than usual.", "r²SCAN+U can choose the wrong magnetic order, or give one to a crystal that really has none."], "caution": "The crystal's structure or ground state is in some doubt; see the notes after the results.", "values": {"mean_charges_e": {"Fr": 0.9, "Pu": 2.29, "Cl": -0.68}, "mean_basin_volumes_Å3": {"Fr": 43.2, "Pu": 17.9, "Cl": 34.0}}, "structure": {"cell": {"a": 7.555, "c": 6.238}, "sites": [["Fr", "2d", "1/3", "2/3", 0.269], ["Pu", "1a", 0, 0, 0], ["Cl", "6i", 0.1638, 0.8362, 0.7617]], "relaxed_in": "r²SCAN+U (U = 1 eV on Pu)", "starting_structure": "a guess, made by putting other elements into another crystal's structure, with its cell estimated from like compounds, by learned potentials and a fit to DFT's volumes"}, "ground_state": {"method": "r²SCAN+U", "program": "our DFT code", "energy_above_hull_meV_per_atom": 0, "magnetic_order": "ferromagnetic", "kind_of_order_is_decided_in_this_method": false}, "notes_on_the_results": {"notes": ["The remaining notes are on the crystal's structure and ground state.", "The ground state's moments on plutonium are the spins alone, without the orbital moments that spin–orbit coupling brings. The real moments on plutonium, and their order, may be quite different, or they may vanish.", "The magnetic order is undecided, since the lowest states are too close to rank with confidence."]}, "run_times": {"this_property": ["Our DFT code, r²SCAN+U single point with Bader charges (9 atoms, 144 k-points, spin-polarised): 2.2 min on 4 vCPUs (Intel Xeon)."]}}